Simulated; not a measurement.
{"formula": "Ca11Al14O32", "space_group": "C2", "property": "Pockels effect", "method": {"name": "r²SCAN perturbation theory for χ⁽²⁾, the Raman tensors, the Born charges and the vibrations at Γ, in a clamped cell at 0 K and at low optical frequency", "program": "The DFT code for χ⁽²⁾, the Raman tensors and the refractive indices for the vibrations, the Born charges and the clamped permittivity for the crystal's structure, with our own scripts for combining those by Veithen, Gonze and Ghosez's formula", "known_error": "In our tests on ten bulk crystals with gaps over 1.5 eV in r²SCAN, a main entry was typically 16% from the measured one and 0.6 to 1.3 times it, but three or four times off against films of AlN and GaN, and other entries were rougher."}, "notes": ["r is in Voigt's notation, with x along a, y along b and z normal to both. Symmetry gives the entries that aren't listed, and all change sign in the inverted crystal.", "Each largest value is over all polarisations of the light and directions of the field. The field's sense, which isn't given, is the one that makes r positive, and its parts' signs follow that.", "A field E changes the refractive index n by −n³rE/2.", "The electrons' and the ions' parts are given for the six largest entries only.", "The remaining notes are on the crystal's structure and ground state.", "The gap in r²SCAN is typically 20 to 30% too narrow, by our tests."], "structure": {"cell": {"a": 16.972, "b": 11.986, "c": 11.945, "beta": 134.74}, "sites": [["Ca", "2a", 0, 0, 0], ["Ca", "2a", 0, 0.4742, 0], ["Ca", "2b", 0, 0.7275, 0.5], ["Ca", "4c", 0.1124, 0.8637, 0.8609], ["Ca", "4c", 0.1338, 0.3558, 0.3882], ["Ca", "4c", 0.2477, 0.1111, 0.6321], ["Ca", "4c", 0.2499, 0.6098, 0.8871], ["Al", "2a", 0, 0.7359, 0], ["Al", "2b", 0, 0.9886, 0.5], ["Al", "4c", 0.017, 0.5936, 0.2498], ["Al", "4c", 0.0176, 0.1269, 0.2868], ["Al", "4c", 0.1255, 0.3592, 0.8735], ["Al", "4c", 0.2263, 0.8772, 0.2124], ["Al", "4c", 0.2325, 0.8434, 0.7496], ["Al", "4c", 0.2492, 0.6098, 0.6251], ["O", "4c", 0.0325, 0.2602, 0.7382], ["O", "4c", 0.0434, 0.4652, 0.8492], ["O", "4c", 0.0556, 0.6449, 0.1548], ["O", "4c", 0.0622, 0.0582, 0.4525], ["O", "4c", 0.0644, 0.6787, 0.748], ["O", "4c", 0.0683, 0.0458, 0.8844], ["O", "4c", 0.0948, 0.8274, 0.034], ["O", "4c", 0.1008, 0.8968, 0.6555], ["O", "4c", 0.1475, 0.5534, 0.436], ["O", "4c", 0.1497, 0.1633, 0.3613], ["O", "4c", 0.1805, 0.4235, 0.2456], ["O", "4c", 0.1918, 0.0145, 0.2232], ["O", "4c", 0.1926, 0.7106, 0.6571], ["O", "4c", 0.2148, 0.4128, 0.8607], ["O", "4c", 0.2174, 0.3052, 0.0659], ["O", "4c", 0.2189, 0.2957, 0.6302]], "relaxed_in": "r²SCAN", "starting_structure": "a calculated one from the Materials Project"}, "values": {"largest_r_pm_per_V": 0.56, "largest_n3r_pm_per_V": 2.28, "largest_n3r_over_the_permittivity_along_the_field_pm_per_V": 0.37, "of_the_largest_r": {"light_polarised": "at θ = 68° from z and φ = 27° from x", "field": "at θ = 69° from z and φ = 45° from x", "electrons_part_pm_per_V": 0.17, "ions_part_pm_per_V": 0.38, "clamped_permittivity_along_the_field": 6.14}, "of_the_largest_n3r_over_the_permittivity": {"light_polarised": "at θ = 72° from z and φ = 39° from x", "field": "at θ = 69° from z and φ = 21° from x", "refractive_index": 1.6, "r_pm_per_V": 0.55, "electrons_part_pm_per_V": 0.17, "ions_part_pm_per_V": 0.38, "clamped_permittivity_along_the_field": 6.05}, "r_pm_per_V": {"r22": -0.46, "r12": 0.45, "r61": 0.45, "r63": 0.25, "r52": 0.2, "r41": 0.17, "r32": 0.16, "r43": 0.06}, "electrons_parts_pm_per_V": {"r22": -0.23, "r12": 0.13, "r61": 0.13, "r63": 0.07, "r52": 0.07, "r41": 0.07}, "ions_parts_pm_per_V": {"r22": -0.23, "r12": 0.31, "r61": 0.32, "r63": 0.18, "r52": 0.13, "r41": 0.1}, "refractive_indices_for_light_polarised": {"at θ = 79° from z and φ = 180° from x": 1.594, "at θ = 11° from z and φ = 0° from x": 1.604, "along b": 1.605}}, "ground_state": {"method": "r²SCAN", "program": "dft", "energy_above_hull_meV_per_atom": 14, "magnetic_order": "none"}, "notes_on_the_results": {"notes": ["The electrons' response keeps r²SCAN's own gap, which is about 3.8 eV on its k-mesh, though a mesh can miss the band edges. The cell is clamped, as above its acoustic resonances, so the part that a piezoelectric strain adds is left out.", "The product n³r is largest for about the same light and field as r.", "The structure was relaxed with older ones. The vibrations and the Born charges have the older ones too."]}, "run_times": {"this_property": ["r²SCAN DFPT Γ-point phonons, permittivity and Born charges with their ground state (57 atoms, 16 k-points, further k-points of its own for the field's response): 6.4 min on 16 vCPUs (AMD EPYC).", "r²SCAN DFPT Raman tensors and χ⁽²⁾ with their ground state (57 atoms, 2×2×2 k-mesh, further k-points of its own for the field's response): 7.9 min on 16 vCPUs (Intel Xeon).", "Together these used 3.8 vCPU-hours."]}}